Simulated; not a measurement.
{"formula": "SrPdP2O7", "space_group": "Imma", "property": "lattice thermal conductivity", "of": {"temperature_K": 300}, "method": {"name": "harmonic phonons by finite displacements in r²SCAN", "program": "Our DFT code for the forces and phonopy 4.13 for the interpolation, with our own scripts for the force constants and sums", "known_error": "In our tests of r²SCAN, 11 of 136 crystals with a measured structure had an imaginary mode, and in 7 crystals whose lowest mode was at 20i to 73i cm⁻¹, VASP's lay within 9 cm⁻¹ of it."}, "caution": "Some of these results are doubtful; see the notes after them.", "structure": {"cell": {"a": 5.973, "b": 13.434, "c": 7.449}, "sites": [["Sr", "4a", 0, 0, 0], ["Pd", "4c", 0.25, 0.25, 0.25], ["P", "8h", 0, 0.1437, 0.553], ["O", "4e", 0, 0.25, 0.6533], ["O", "8h", 0, 0.0629, 0.6891], ["O", "16j", 0.2147, 0.1416, 0.4372]], "relaxed_in": "r²SCAN", "starting_structure": "a calculated one from the Alexandria database"}, "values": {"conductivity_W_per_m_K": null}, "ground_state": {"method": "r²SCAN", "program": "our DFT code", "energy_above_hull_meV_per_atom": 0, "magnetic_order": "none"}, "notes_on_the_results": {"notes": ["No conductivity was calculated, since the Boltzmann equation needs every phonon to be real.", "There are imaginary modes at 2 of the 5 wavevectors that were calculated. The lowest calculated mode is 22i cm⁻¹ at Γ. It has 48% of its kinetic energy on O, 28% on Pd and 19% on Sr. O moves furthest. So the crystal would probably distort at 0 K, unless zero-point motion prevents it. Heat can make such a structure stable, which harmonic phonons can't show.", "The remaining notes are on the crystal's structure and ground state.", "In our tests on compounds of Rh, Ir, Pd, Pt or Au with oxygen or a halogen, so narrow a gap in r²SCAN was typically 45 to 65% narrower than HSE06's, which may itself be too wide."]}, "run_times": {"this_property": ["Our DFT code, r²SCAN single point, 93 runs: from 15 s (22 atoms, 192 k-points) to 97 s (44 atoms, 96 k-points) on 16 vCPUs, summing to 85 min.", "Our DFT code, r²SCAN DFPT permittivity and Born charges with their ground state (22 atoms, 96 k-points, further k-points of its own for the field's response): 95 s on 16 vCPUs (AMD EPYC).", "phonopy, phonon spectrum and thermal properties from given force constants (22 atoms): 9 s on 4 vCPUs (AMD EPYC).", "phonopy, phonon density of states from given force constants (22 atoms): 5 s on 4 vCPUs (AMD EPYC).", "Together these used 23 vCPU-hours."]}}